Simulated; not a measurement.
{"formula": "Ag3Au12Sb", "space_group": "P4/mmm", "property": "Mössbauer parameters", "of": {"nucleus": "197Au"}, "method": {"name": "r²SCAN", "program": "dft", "known_error": "Those of linear gold(I) were 11 to 38% too small, and those of square-planar gold(III) up to 1.9 mm/s off, most of all where the measured one is near zero."}, "notes": ["Spin–orbit coupling is left out, which can move the gradients at and beside Au and Sb. In our tests it moved some heavy elements' by next to nothing, and Bi's in Bi₂Se₃ by over half."], "caution": "Some of these results are doubtful; see the notes after them.", "values": {"sites": {"Au1": {"isomer_shift_mm_per_s": null, "quadrupole_splitting_mm_per_s": -0.47, "Vzz_1e21_V_per_m2": -4.44, "asymmetry": 0, "Vzz_axis": "along c"}, "Au2": {"isomer_shift_mm_per_s": null, "quadrupole_splitting_mm_per_s": -0.45, "Vzz_1e21_V_per_m2": -4.21, "asymmetry": 0, "Vzz_axis": "along c"}, "Au3": {"isomer_shift_mm_per_s": null, "quadrupole_splitting_mm_per_s": -0.47, "Vzz_1e21_V_per_m2": -4.41, "asymmetry": 0, "Vzz_axis": "along c"}, "Au4": {"isomer_shift_mm_per_s": null, "quadrupole_splitting_mm_per_s": -0.54, "Vzz_1e21_V_per_m2": -5.04, "asymmetry": 0.22, "Vzz_axis": "at right angles to c"}, "Au5": {"isomer_shift_mm_per_s": null, "quadrupole_splitting_mm_per_s": -0.56, "Vzz_1e21_V_per_m2": -5.26, "asymmetry": 0.14, "Vzz_axis": "at right angles to c"}}}, "structure": {"cell": {"a": 4.148, "c": 16.694}, "sites": [["Ag", "1a", 0, 0, 0], ["Ag", "2g", 0, 0, 0.2434], ["Au", "1c", 0.5, 0.5, 0], ["Au", "1d", 0.5, 0.5, 0.5], ["Au", "2h", 0.5, 0.5, 0.2428], ["Au", "4i", 0, 0.5, 0.1213], ["Au", "4i", 0, 0.5, 0.3655], ["Sb", "1b", 0, 0, 0.5]], "relaxed_in": "r²SCAN", "starting_structure": "a calculated one from the Alexandria database"}, "ground_state": {"method": "r²SCAN", "program": "dft", "energy_above_hull_meV_per_atom": 40, "magnetic_order": "none"}, "notes_on_the_results": {"notes": ["The parameters are for atoms at rest. Velocities are for the γ ray of 77.3 keV. The splitting has the sign of eQVzz, for the ground level's tabulated quadrupole moment Q of +547 mb (Stone, IAEA, INDC(NDS)-0833, 2021). A site's number counts its element's sites in the structure's order.", "At Au1 the isomer shift comes out as −0.12 mm/s.", "At Au2 the isomer shift comes out as −0.06 mm/s.", "At Au3 the isomer shift comes out as −0.30 mm/s.", "At Au4 the isomer shift comes out as −0.13 mm/s.", "At Au4, a coarser mesh of k-points changes the quadrupole splitting by 0.05 mm/s.", "At Au5 the isomer shift comes out as −0.20 mm/s.", "At Au5, a coarser mesh of k-points changes the quadrupole splitting by 0.04 mm/s.", "By Löwdin's projections in the DFT code, Au1's d orbitals hold 9.78 electrons, and dxy + dx²−y² − (dxz + dyz)/2 − dz² is +0.01, with z along the axis of Vzz; Au4's d orbitals hold 9.79 electrons, and dxy + dx²−y² − (dxz + dyz)/2 − dz² is +0.01, with z along the axis of Vzz; Au5's d orbitals hold 9.77 electrons, and dxy + dx²−y² − (dxz + dyz)/2 − dz² is −0.01, with z along the axis of Vzz. These counts move charge from anions to cations, so they compare only between sites with like neighbours, and to about 0.03 electron. A positive imbalance makes Vzz more positive, but uneven p orbitals, which aren't counted, often outweigh it.", "The isomer shift is against a source in Pt, from the density at the nucleus by a straight line that is fitted to the measured shifts of 12 sites. It misses those by nearly a fifth of their range, so the shift isn't given as a value."]}, "run_times": {"this_property": ["r²SCAN single point with electric field gradients (16 atoms, 676 k-points): 2.0 min on 4 vCPUs (Intel Xeon).", "r²SCAN single point with electric field gradients on a coarser k-mesh as a check (16 atoms, 288 k-points): 54 s on 4 vCPUs (Intel Xeon).", "r²SCAN single point (16 atoms, 768 k-points): 89 s on 16 vCPUs (Intel Xeon).", "Together these used 35 vCPU-minutes."]}}